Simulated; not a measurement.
{"formula": "TiTa2Pt", "space_group": "Ama2", "property": "orbital make-up of the electronic states", "method": {"name": "r²SCAN, with Löwdin's projections of the states", "program": "our DFT code", "known_error": "In our tests on 61 crystals, our DFT code and VASP agreed within 0.05 eV on a centre and 1 point on a share nine times in ten, but another choice of orbitals often changes a share by 10 to 60% of itself, and typically moves a centre by 0.1 eV, or by 0.3 for an early metal's d and 0.7 for a metal's p."}, "notes": ["Our DFT code projects the states on free atoms' orbitals, made orthogonal by Löwdin's method, and our own script averages over energy, so counts and shares are approximate.", "A shell's centre is the mean energy of the middle 80% of its filled states, over all its element's atoms, and its marks are the means around their 10% and 90% points. Its count includes its share of the bonds, so a formally empty shell has one too.", "Energies are from the Fermi level, and states are counted down to −12 eV, or −17 for Ti 3d and Ta 5d. A shell may have gaps between its marks, so its centre is a mean and needn't be a level. Weight in a distant band can pull a mark far out, and the centre too.", "Densities of states are of both spins, and are converged to about 5%, except beside narrow peaks and in dips. Those at the Fermi level are averaged over about 0.1 eV, so beside a steep edge they take in its tail.", "The rest of the states lies in shells that aren't named, such as most elements' outer s, or in no orbital, as between the atoms. Most metals' empty p shells aren't projected on, so their neighbours' counts and shares take in part of that weight.", "These states are calculated without spin–orbit coupling, which would split Pt 5d and Ta 5d."], "structure": {"cell": {"a": 5.149, "b": 7.212, "c": 7.199}, "sites": [["Ti", "4b", 0.25, 0.1242, 0], ["Ta", "4a", 0, 0, 0.3729], ["Ta", "4b", 0.25, 0.3742, 0.2494], ["Pt", "4b", 0.25, 0.252, 0.6249]], "relaxed_in": "r²SCAN", "starting_structure": "a calculated one from the Open Quantum Materials Database"}, "values": {"filled_shells": {"Ti 3d": {"electrons_per_atom": 2.9, "centre_eV": -1.76, "lower_mark_eV": -4.9, "upper_mark_eV": -0.5}, "Ta 5d": {"electrons_per_atom": 4.1, "centre_eV": -2.38, "lower_mark_eV": -5.3, "upper_mark_eV": -0.7}, "Pt 5d": {"electrons_per_atom": 8.7, "centre_eV": -4.55, "lower_mark_eV": -5.4, "upper_mark_eV": -2.6}}, "states_at_the_fermi_level_per_eV_per_atom": 0.46, "mean_states_per_eV_per_atom_in_ranges_from_the_fermi_level": {"−1.5 to 0 eV": 0.9, "−0.3 to 0 eV": 0.44, "0 to 0.3 eV": 0.58, "0 to 1.5 eV": 0.92}, "shares_at_the_fermi_level_percent": {"Ta 5d": 51, "Ti 3d": 26, "Pt 5d": 11, "the rest": 12}, "states_at_the_fermi_level_per_eV_per_atom_of_its_element": {"Ti 3d": 0.47, "Ta 5d": 0.46, "Pt 5d": 0.21}}, "ground_state": {"method": "r²SCAN", "program": "our DFT code", "energy_above_hull_meV_per_atom": 0, "magnetic_order": "none"}, "notes_on_the_results": {"notes": ["Within 1.5 eV of the Fermi level the density of states, per eV and atom and averaged over about 0.1 eV, is highest (1.44) at +0.60 eV. It stays above half of that from +0.23 to +1.33 eV. Within 1.5 eV of the Fermi level it is lowest (0.43) at −0.15 eV."]}, "run_times": {"this_property": ["Our DFT code, r²SCAN single point with density of states (8 atoms, 7×7×7 k-mesh, 13×13×13 k-mesh for the density of states): 38 s on 16 vCPUs (AMD EPYC)."]}}